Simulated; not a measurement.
{"material": "amorphous Si₆₉Al₃₁ oxynitride with 50% N", "nominal_atomic_percent": {"Al": 12.52, "N": 29.81, "O": 29.81, "Si": 27.87}, "how_its_cells_were_made": "The learned potential PET-MAD-S 1.6 cooled 6 melts of about 104 atoms (starting temperature 3800 to 4200 K) at 84 to 93 K/ps, with its pressure corrected to DFT's, to 45% of their starting temperature, and then to 300 K in a few ps. VASP, in r²SCAN+rVV10 without spin, then relaxed each glass's atoms and volume at 0 K. Springs kept the hot anions from pairing. So fast a quench leaves more disorder than a real glass has, and the composition may really crystallise or unmix.", "cell": "Number 2 of 6. One cell's values scatter about the glass's.", "atoms_in_the_cell": {"Al": 13, "N": 31, "O": 31, "Si": 29}, "structure": {"method": "A learned potential's quench, last relaxed in r²SCAN+rVV10 by our DFT code.", "cubic_cell_side_angstrom": 10.546, "positions_angstrom": {"Al": [[2.91, 6.73, 9.48], [7.82, 0.91, 5.28], [4.86, 0.15, 6.0], [6.53, 4.89, 1.66], [10.47, 3.84, 6.08], [8.17, 0.09, 2.16], [0.87, 5.32, 0.98], [6.87, 8.11, 1.57], [4.08, 2.88, 2.26], [1.26, 9.6, 9.56], [3.35, 5.86, 2.87], [1.3, 1.56, 7.53], [8.94, 8.84, 3.7]], "N": [[6.94, 5.09, 4.86], [0.13, 3.01, 7.66], [6.24, 4.4, 10.43], [4.9, 10.35, 9.94], [2.41, 9.59, 0.71], [1.04, 3.91, 10.16], [6.35, 0.99, 6.39], [7.32, 2.11, 9.0], [8.48, 10.25, 8.98], [2.38, 1.41, 9.14], [8.52, 7.41, 9.67], [8.31, 6.1, 7.15], [3.58, 5.54, 4.65], [9.63, 4.3, 4.5], [9.08, 8.67, 7.16], [5.73, 9.44, 2.16], [2.26, 6.7, 0.67], [2.1, 0.13, 3.34], [5.41, 6.06, 6.94], [8.6, 8.72, 1.81], [8.42, 7.4, 4.63], [6.38, 8.6, 8.12], [6.74, 3.82, 7.49], [9.65, 1.99, 10.3], [4.61, 4.74, 1.9], [1.84, 8.28, 8.22], [3.35, 2.66, 3.93], [3.66, 10.38, 7.36], [4.19, 1.12, 1.71], [7.13, 0.73, 0.83], [8.84, 4.49, 9.37]], "O": [[0.75, 2.33, 3.64], [4.5, 9.91, 4.53], [1.56, 1.71, 1.13], [0.16, 6.18, 8.57], [0.2, 6.87, 6.1], [6.04, 7.84, 0.11], [6.92, 6.51, 2.41], [3.71, 7.76, 2.68], [7.63, 3.94, 2.52], [4.81, 2.06, 8.31], [5.76, 7.67, 4.29], [0.02, 8.89, 10.48], [3.69, 3.92, 6.49], [10.33, 9.5, 4.43], [1.41, 4.12, 5.14], [9.2, 0.78, 6.36], [9.69, 0.91, 2.15], [3.56, 3.18, 0.37], [2.52, 6.06, 7.31], [1.31, 8.16, 2.88], [10.05, 6.42, 1.05], [4.26, 7.78, 8.91], [0.47, 0.03, 8.09], [4.04, 8.04, 6.43], [3.82, 5.27, 9.49], [1.98, 9.01, 5.51], [7.71, 2.45, 4.57], [1.61, 4.97, 2.68], [7.88, 10.29, 3.9], [1.86, 1.41, 5.87], [10.31, 3.65, 1.92]], "Si": [[5.2, 7.6, 7.47], [2.63, 0.39, 1.72], [7.26, 3.8, 9.19], [9.47, 10.3, 7.54], [10.33, 2.1, 1.33], [4.56, 4.51, 0.11], [8.04, 8.65, 8.55], [1.09, 6.91, 7.46], [6.31, 2.14, 7.62], [9.51, 7.86, 0.55], [2.13, 2.64, 10.29], [2.03, 1.57, 4.28], [5.41, 8.79, 9.57], [7.01, 6.63, 4.1], [4.9, 8.79, 3.46], [0.44, 3.94, 3.49], [3.96, 0.77, 8.77], [5.49, 0.21, 1.05], [9.13, 7.28, 6.15], [3.85, 5.58, 6.35], [8.14, 1.06, 9.99], [6.88, 5.21, 6.59], [10.16, 3.36, 9.28], [3.06, 3.94, 4.98], [2.79, 9.01, 6.9], [9.05, 6.05, 8.76], [2.32, 8.12, 1.58], [8.01, 3.91, 4.08], [1.3, 9.32, 4.06]]}}, "density": {"method": "The volume that VASP's r²SCAN+rVV10 gave after the learned potential's quench.", "known_error": "It was 4% from the measured density (root mean square) in 45 oxide glasses and dense films.", "g_per_cm3": 2.97}, "thermal_conductivity": {"method": "Calculated by the harmonic theory of Allen and Feldman, in r²SCAN+rVV10 without spin, by our plane-wave PAW DFT code. That relaxed the cell's atoms again at its volume, to 0.003 eV/Å, and found its force constants by perturbation theory, at 500 eV and Γ. They were interpolated to 4×4×4 wavevectors, with the long-ranged forces of the Born charges. A mode's diffusivity sums its couplings to the others by the heat flux, and we gave that sum's delta function a Gaussian's standard deviation of 1.6 meV, which is four spacings of the lower half of the modes. The modes have Bose–Einstein statistics, and the structure is frozen at every temperature. Anharmonicity, the long free paths of sound waves, any electrons' heat and a film's interfaces are left out.", "known_error": "It usually reads low, and it failed its check on films. For about 55 bulk oxide glasses at room temperature, it gave a median 0.8 of the measured value, and 0.65 to 1.1 for eight in ten. About a quarter of those were measured as diffusivities, which we multiplied by our own heat capacities. For 19 oxide and nitride films the median was 0.8 too, but that range was 0.5 to 1.6, and it predicted the changes between one laboratory's films no better than assuming none. In–Zn and In–Ga–Zn oxides read 0.45 to 0.75, and no oxide of Hf or Zr could be checked. Other temperatures are nearly unchecked, and the cold values can be much lower still, as Si₃N₄'s was at 100 K.", "cautions": ["Some of these results are doubtful; see the notes after them."], "at_300_k_w_per_m_k": 1.33, "along_x_y_and_z_at_300_k_w_per_m_k": [1.32, 1.28, 1.38], "by_temperature_w_per_m_k": {"100 K": 0.513, "150 K": 0.812, "200 K": 1.04, "250 K": 1.2, "300 K": 1.33, "400 K": 1.49, "500 K": 1.59, "600 K": 1.66}, "notes_on_the_results": {"cautions": ["In this cell, halving or doubling the Gaussian changes the value at 100 K by 10%."]}}, "dielectric_response": {"method": "Perturbation theory in r²SCAN+rVV10 by our DFT code, on a shifted 2×2×2 mesh, with the ions' part from the harmonic modes at Γ. One soft mode can dominate that part in a cell.", "known_error": "These weren't themselves checked against measurements. In 356 oxide cells both constants were a median 2% above those of a method in VASP, whose static constant erred by about 25% against measured oxides. That one was 1.6 to 1.8 times too high for five of nine films with much La or Zr, and only 0.4 to 0.6 of the four highest measured constants, those of Nb₂O₅, SrTa₂O₆, LaLuO₃ and a bismuth borate.", "electronic_dielectric_constant": 3.36, "static_dielectric_constant": 8.27, "mean_born_charges_e": {"Al": 2.82, "N": -2.27, "O": -1.93, "Si": 3.23}}, "run_times": ["r²SCAN+rVV10 relaxation, perturbation theory with a field and Allen–Feldman sums in our DFT code (104 atoms): 327 s on 16 vCPUs (AMD EPYC)."]}